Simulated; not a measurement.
{"formula": "In2Te3", "space_group": "I4_1md", "property": "large polarons", "method": {"name": "r²SCAN+rVV10, by Fröhlich's model and Feynman's solution of it, from the band masses, the Born charges and the vibrations at Γ, with the response to a field in r²SCAN", "program": "dft", "known_error": "In our tests on six simple semiconductors and halides, the electrons' coupling lay within 20% of the value that follows from measurements in five (listed by Devreese, arXiv:cond-mat/0004497) and was half of it in CuCl (whose measured phonon we took from memory), and holes, edges of d or f bands and compounds of Pb, Bi or Po weren't tested."}, "notes": ["Spin–orbit coupling is left out. Where an edge is made of the levels of In or Te, other than s levels, it can change that carrier's mass severalfold, and the other values change with the mass.", "Masses are in electron masses, at the polar phonons' energy from each band edge, and α is the Fröhlich coupling. The model leaves out short-range forces, which can trap a carrier whatever its α.", "Here k is in the reciprocal vectors of the cell that is given.", "The remaining notes are on the crystal's structure and ground state.", "The gap in r²SCAN+rVV10 is typically 20 to 30% too narrow, by our tests.", "With spin–orbit coupling a gap in r²SCAN+rVV10 is usually too narrow, so it needn't be nearer the real one than the gap without."], "caution": "Some of these results are doubtful; see the notes after them.", "values": {"electron_frohlich_coupling": null, "electron_polaron_binding_meV": null, "electron_polaron_mass_m_e": null, "hole_frohlich_coupling": null, "hole_polaron_binding_meV": null, "hole_polaron_mass_m_e": null, "mean_longitudinal_polar_phonon_meV": null}, "structure": {"cell": {"a": 8.071, "c": 12.424}, "sites": [["In", "8b", 0, 0.2342, 0], ["Te", "4a", 0, 0, 0.6119], ["Te", "8b", 0, 0.2385, 0.2251]], "relaxed_in": "r²SCAN+rVV10", "starting_structure": "a calculated one from the Alexandria database"}, "ground_state": {"method": "r²SCAN+rVV10", "program": "dft", "energy_above_hull_meV_per_atom": 39, "magnetic_order": "none"}, "notes_on_the_results": {"notes": ["A polar vibration is so soft that the coupling depends on small errors in the forces. The lowest polar one lies at 28 cm⁻¹, and its kinetic energy is 89% Te and 11% In. Adding (2.5 meV)² to the square of each vibration's energy changes the coupling by more than our limit of 8%.", "ε∞ is 6.59 and ε₀ is 9.30, and 1/ε∞ − 1/ε₀, as a mean over directions, is 0.0440. The longitudinal polar modes that screen most lie between 4 and 24 meV. One mean stands for them only roughly. Of all this, only ε∞ counts as a value.", "Electrons, at the zone-boundary point k = (0.5, 0, 0.5): the conductivity mass is 0.39, and α uses ⟨√m⟩² = 0.40. Summed over the polar modes, α is 0.86, and with a mean phonon of 16 meV the length √(ħ/2mω) is 24.8 Å. The polaron is bound by 13.5 meV, and its mass is 0.46. None of these numbers for the electrons counts as a value, since they rest on that soft vibration.", "Holes, at Γ: the conductivity mass is 0.66, and α uses ⟨√m⟩² = 0.61, over 2 bands. Summed over the polar modes, α is 1.05, and with a mean phonon of 16 meV the length √(ħ/2mω) is 19.9 Å. The polaron is bound by 16.8 meV, and its mass is 0.83. With the band's anisotropy, the coupling is taken to add to the polaron's mass as α = 1.21 would in a round band. By direction and band, the masses run from about 0.14 to 1.5 or more, so one mass stands for them only roughly. None of these numbers for the holes counts as a value, since they rest on that soft vibration.", "With so narrow a calculated gap, ε∞ and a light band's mass can be far off, and the polarons' values with them.", "The remaining notes are on the crystal's structure and ground state.", "The crystal lies 39 meV per atom above another structure of this formula, one from our own calculations in space group Cc."]}, "run_times": {"this_property": ["r²SCAN+rVV10 finite-difference Γ-point phonons with their ground state (10 atoms, 75 k-points): 75 s on 16 vCPUs (AMD EPYC).", "r²SCAN DFPT permittivity and Born charges with their ground state (10 atoms, 75 k-points, further k-points of its own for the field's response): 66 s on 16 vCPUs (AMD EPYC).", "r²SCAN+rVV10 single point with band energies, 2 runs (10 atoms, 3×3×3 k-mesh): 15 s (bands at 49 k-points) and 20 s (bands at 105 k-points) on 16 vCPUs (AMD EPYC).", "Together these used 47 vCPU-minutes."]}}